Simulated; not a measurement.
{"formula": "UO2Cl2", "space_group": "Pnma", "property": "point defect", "of": {"defect": "Ta on U's site"}, "method": {"name": "r²SCAN supercell at one k-point, searched from several starting structures in PBEsol, corrected for its size, and set against HSE06's band edges", "program": "VASP 6.6.1, with our DFT code for the band edges and the permittivity, and pydefect 0.10.1 for the correction", "known_error": "Twenty-four acceptors' levels were 0.26 eV from measured ones on average, and mostly too deep; formation energies were 0.5 eV off for Schottky and Frenkel pairs, nearly all in halides, and a like calculation of neutral oxygen vacancies was 0.8 eV off."}, "notes": ["Charges from +1 to −2 were calculated, in a supercell of 60 atoms whose images lie 10.3 Å apart. There, at one mean-value k-point, away from Γ, VASP relaxed 14 defect structures with PBEsol, and then, with r²SCAN, the best at each charge that the defect held. A relaxation stops, often at its first step in the second functional, once it is predicted to gain under 4 meV more in the first or 8 meV in the second, and that gain is counted. One that runs out of steps may have up to 50 meV left. The size correction (after Kumagai and Oba) uses a static permittivity of 5.3 to 14.3 by axis.", "This Ta has no valence electron left to give once the defect's charge is −1, so at +1 the further holes are on the host's atoms. Only the nearest neighbours are listed, so longer bonds may be left out. HSE06 often makes so wide a gap too narrow, by a few tenths of an eV or, in the widest, by over 2 eV, so levels may lie further from one edge or both than is given, and one just inside the true gap may be missed. The edges' error also passes into the formation energies of charged states, and of those with a shallow or localised carrier.", "The remaining notes are on the crystal's structure and ground state.", "Where empty 5f levels set the gap, that in r²SCAN can be far narrower than a hybrid functional's, and we haven't tested it against measurement.", "With spin–orbit coupling a gap in r²SCAN is usually too narrow, so it needn't be nearer the real one than the gap without."], "caution": "Some of these results are doubtful; see the notes after them.", "values": {"host_band_gap_eV": 3.43, "stable_charges": [1, -1], "further_charges_may_be_stable": true, "transition_levels": [{"charges": "+1/-1", "above_valence_band_eV": 1.78, "below_conduction_band_eV": 1.65}], "formation_energy_with_fermi_level_at_valence_band_top_eV": {"+1": 1.79, "0": 3.64, "-1": 5.35}, "formation_energy_with_fermi_level_in_mid_gap_eV": 3.51, "growth_for_these_energies": {"chemical_potentials_from_elements_at_0_K_eV": {"Ta": -6.87, "U": -8.33}, "in_equilibrium_with": ["solid U₂O₃Cl₄ from our own calculations", "solid UO₂Cl (structure by analogy)", "solid UTaO₅ from Alexandria"]}, "capture_of_a_carrier": {"charge_before": 0, "captures": "electron", "zero_phonon_line_eV": 1.72, "relaxation_energy_eV": 1.0, "mean_phonon_energy_meV": 42, "huang_rhys_factor": 23.8, "classical_barrier_to_nonradiative_capture_eV": 0.13, "emission_peak_if_radiative_eV": 0.72, "emission_width_at_300_K_eV": 0.59}}, "structure": {"cell": {"a": 5.792, "b": 8.471, "c": 8.79}, "sites": [["U", "4c", 0.0665, 0.25, 0.0699], ["O", "4c", 0.2999, 0.25, 0.9449], ["O", "4c", 0.3334, 0.25, 0.2908], ["Cl", "8d", 0.1824, 0.558, 0.1256]], "relaxed_in": "r²SCAN", "starting_structure": "a measured one from the Crystallography Open Database"}, "ground_state": {"method": "r²SCAN", "program": "our DFT code", "energy_above_hull_meV_per_atom": 0, "magnetic_order": "none"}, "notes_on_the_results": {"notes": ["Aligned by the mean electrostatic potential, HSE06's valence-band top lies 0.46 eV below r²SCAN's, and its conduction-band bottom 0.84 eV above r²SCAN's, whose gap is 2.14 eV with the supercell's settings. These values leave out spin–orbit coupling, which narrows the ground state's gap by 0.34 eV. Unless it is said below, a deep level stays put while those edges move, so its depth changes by that edge's shift.", "The level (+1/−1) takes more than one electron at once, but there the charge 0 lies 0.06 eV higher, so near that a negative U isn't shown.", "At a charge of −1, it has 3 O at 1.72 to 2.13 Å and 1 Cl at 2.40 Å, where U had 2 O at 1.74 to 1.82 Å, and lies 0.8 Å off the site, and one O atom has moved 0.7 Å towards the defect's site. At a charge of +1, it has 2 O at 1.76 to 1.91 Å and 3 Cl at 2.38 to 2.44 Å, where U had 2 O at 1.74 to 1.82 Å, and lies 0.6 Å off the site, and one O atom has moved 1.3 Å off its site, and one Cl and one O have formed a bond of 1.66 Å.", "By these energies the crystal can't form from Cl₂ and O₂ at 1000 K and 1 bar (−1.20 eV for Cl and −1.10 eV for O), so the growth that needs the least of those gases is taken, whether or not it is the best.", "At a charge of 0 the defect can capture an electron from the conduction-band bottom, which frees 1.72 eV. The atoms then move, by 5.6 amu^½ Å in mass-weighted distance, and give 1.00 eV to phonons, so the emission peaks at 0.72 eV. Of that relaxation, 0.17 eV is the correction for the cell's size, mostly for the ions' polarisation beyond it. The motion and its forces are only those within the cell. By the forces that set off that motion, the phonons' mean energy is 42 meV, and so the Huang–Rhys factor is 24. That makes the band 0.48 eV wide at half its height in the cold, and 0.59 eV at 300 K. The two states' parabolas cross 0.13 eV up, which is the classical barrier to capture without light. Any error in HSE06's gap passes into these energies. This capture is at the level (0/−1), 1.71 eV above the valence-band top and 1.72 eV below the conduction-band bottom. That isn't among the levels above, since the state at a charge of 0 misses being stable by 0.06 eV where it comes nearest. In that state, with one unpaired electron and 84% of the atoms' spin on one Cl and one O, it has 3 O at 1.76 to 2.11 Å and 2 Cl at 2.40 to 2.45 Å, where U had 2 O at 1.74 to 1.82 Å, and lies 0.7 Å off the site, and one O atom has moved 1.0 Å off its site. Stiff modes rule the phonons' mean energy, so the Huang–Rhys factor is a lower bound. The electron is taken from its band's edge, though by this method it first traps itself in this crystal, by 0.50 eV, which would lower the zero-phonon line by as much. In our tests in GaN, this method's emission peaks were 0.15 to 0.9 eV too low.", "Where Ta has a partly filled d or f shell, its levels are less sure, since r²SCAN misplaces such a shell. Much of the conduction-band bottom lies on U, whose 5f levels r²SCAN misplaces, so the defect's levels are less sure than usual."]}, "run_times": {"this_property": ["Our DFT code, r²SCAN single point (20 atoms, 24 k-points): 41 s on 4 vCPUs (AMD EPYC).", "Our DFT code, HSE06 single point with band energies (20 atoms, 36 k-points, bands at 3 k-points): 5.5 min on 16 vCPUs (Intel Xeon).", "Our DFT code, r²SCAN single point with band energies (20 atoms, 54 k-points, bands at 4 k-points): 10 s on 4 vCPUs (AMD EPYC).", "Our DFT code, r²SCAN DFPT Γ-point phonons, permittivity and Born charges with their ground state (20 atoms, 54 k-points, 96-point k-mesh for the field's response in a reduced basis): 18 min on 16 vCPUs (Intel Xeon).", "pydefect, finite-size charge corrections, 14 runs: 2 to 3 s each on 4 vCPUs (AMD EPYC), summing to 34 s.", "Its runs, timed or not, include those on the perfect crystal, and any on an element, but not those behind its hull of competing phases."]}}